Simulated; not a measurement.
{"formula": "C2H9Cl2N5", "space_group": "P2_1/c", "property": "Bader charges", "method": {"name": "r²SCAN+rVV10, with Bader's analysis of the density", "program": "our DFT code", "known_error": "In our tests on over 100 crystals, our DFT code's and VASP's mean charges of an element differed by 0.01 e in the median, and by about 0.3 e at most, in perchlorates, where our DFT code's match a calculation with all the electrons."}, "notes": ["Sites are numbered by element in the order of the structure's list, and are given only where an element's atoms differ by 0.05 e or more.", "A Bader charge is not an oxidation state: in a salt it's usually smaller, and in an alloy it also counts how the atoms share the space.", "Our own script averages the atoms' charges, and gives any maximum of the density on a bond between two like atoms of a non-metal or metalloid to those atoms.", "The remaining notes are on the crystal's structure and ground state.", "In a crystal of molecules, the gap in r²SCAN+rVV10 was typically 35 to 45% narrower than by G₀W₀ in our tests."], "structure": {"cell": {"a": 6.317, "b": 16.903, "c": 6.488, "beta": 96.33}, "sites": [["C", "4e", 0.0527, 0.0935, 0.1838], ["C", "4e", 0.3575, 0.1831, 0.2565], ["H", "4e", 0.0419, 0.5152, 0.8057], ["H", "4e", 0.0557, 0.2129, 0.1371], ["H", "4e", 0.1435, 0.6219, 0.5748], ["H", "4e", 0.2171, 0.0488, 0.4511], ["H", "4e", 0.2182, 0.5381, 0.4336], ["H", "4e", 0.2902, 0.1983, 0.759], ["H", "4e", 0.3566, 0.6443, 0.1186], ["H", "4e", 0.4837, 0.0708, 0.2544], ["H", "4e", 0.4435, 0.7231, 0.7074], ["N", "4e", 0.1199, 0.0374, 0.3167], ["N", "4e", 0.1165, 0.5843, 0.4515], ["N", "4e", 0.1535, 0.1651, 0.1809], ["N", "4e", 0.4026, 0.241, 0.7891], ["N", "4e", 0.5054, 0.1289, 0.293], ["Cl", "4e", 0.1224, 0.6849, 0.8713], ["Cl", "4e", 0.3714, 0.0542, 0.7683]], "relaxed_in": "r²SCAN+rVV10", "starting_structure": "a measured one from the Crystallography Open Database"}, "values": {"mean_charges_e": {"C": 1.84, "H": 0.5, "N": -1.33, "Cl": -0.77}, "charges_of_unlike_sites_e": {"N1": -1.32, "N2": -1.33, "N3": -1.35, "N4": -1.3, "N5": -1.33}, "mean_basin_volumes_Å3": {"C": 4.3, "H": 2.7, "N": 14.7, "Cl": 32.9}}, "ground_state": {"method": "r²SCAN+rVV10", "program": "our DFT code", "energy_above_hull_meV_per_atom": 47, "magnetic_order": "none"}, "run_times": {"this_property": ["Our DFT code, r²SCAN+rVV10 single point with Bader charges (72 atoms, 64 k-points): 38 s on 16 vCPUs (Intel Xeon)."]}}